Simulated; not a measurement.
{"formula": "Os3AlSi2", "space_group": "P4/mmm", "property": "electric field gradients and quadrupole couplings", "method": {"name": "r²SCAN", "program": "dft", "known_error": "These runs use's own PAW data, which differ from the ground state's."}, "notes": ["The gradients are for atoms at rest. Vzz is the tensor's principal value of largest size. A coupling is the size of eQVzz/h, for the isotope's tabulated quadrupole moment Q (Stone, IAEA, INDC(NDS)-0833, 2021). A site's number counts its element's sites in the structure's order.", "Spin–orbit coupling is left out, which can move the gradients at and beside Os. In our tests it moved some heavy elements' by next to nothing, and Bi's in Bi₂Se₃ by over half."], "caution": "Some of these results are doubtful; see the notes after them.", "structure": {"cell": {"a": 2.947, "c": 8.9}, "sites": [["Os", "1a", 0, 0, 0], ["Os", "2g", 0, 0, 0.3237], ["Al", "1d", 0.5, 0.5, 0.5], ["Si", "2h", 0.5, 0.5, 0.1696]], "relaxed_in": "r²SCAN", "starting_structure": "a calculated one from the Alexandria database"}, "values": {"sites": {"Os1": {"Vzz_1e21_V_per_m2": -6.28, "asymmetry": 0.0, "Vzz_axis": "along c (towards a neighbouring Os)", "isotope": "189Os", "quadrupole_coupling_size_MHz": 131, "highest_NQR_line_MHz": 65.3}, "Os2": {"Vzz_1e21_V_per_m2": 4.58, "asymmetry": 0.0, "Vzz_axis": "along c", "isotope": "189Os", "quadrupole_coupling_size_MHz": 95.3, "highest_NQR_line_MHz": 47.6}, "Al": {"Vzz_1e21_V_per_m2": 0.41, "asymmetry": 0.0, "isotope": "27Al", "quadrupole_coupling_size_MHz": 1.44, "highest_NQR_line_MHz": 0.433}, "Si": {"Vzz_1e21_V_per_m2": -0.2, "asymmetry": 0.0}}}, "ground_state": {"method": "r²SCAN", "program": "dft", "energy_above_hull_meV_per_atom": 0, "magnetic_order": "none"}, "notes_on_the_results": {"notes": ["By Löwdin's projections in the DFT code, Os1's d orbitals hold 7.27 electrons, and dxy + dx²−y² − (dxz + dyz)/2 − dz² is +0.01, with z along the axis of Vzz; Os2's d orbitals hold 7.34 electrons, and dxy + dx²−y² − (dxz + dyz)/2 − dz² is −0.02, with z along the axis of Vzz. These counts move charge from anions to cations, so they compare only between sites with like neighbours, and to about 0.03 electron. A positive imbalance makes Vzz more positive, but uneven p orbitals, which aren't counted, often outweigh it.", "At Al and Si, a coarser mesh of k-points may change the gradient by up to a quarter, or by 0.04 × 10²¹ V/m² where it is small.", "We haven't compared a gradient at Os1 and Os2 with measurement, so the known error doesn't cover it."]}, "run_times": {"this_property": ["r²SCAN single point with electric field gradients (6 atoms, 5,120 k-points): 16 s on 4 vCPUs (Intel Xeon).", "r²SCAN single point with electric field gradients on a coarser k-mesh as a check (6 atoms, 2,250 k-points): 8 s on 4 vCPUs (AMD EPYC).", "r²SCAN single point (6 atoms, 1,152 k-points): 13 s on 4 vCPUs (Intel Xeon).", "Together these used 2.5 vCPU-minutes."]}}